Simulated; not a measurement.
{"fragment": "Ru(acac)3", "formula": "RuC15H21O6", "abbreviations": {"acac": "acetylacetonate, C5H7O2"}, "face": "RuAl(110)", "about": "Part of a network of reactions for the thermal atomic layer deposition of RuAl on itself. The slab was cut from the crystal at rev-vdW-DF2's lattice (a = 2.993 Å), and is 6.3 Å thick, with its lowest 50% of atoms held and Al and Ru outermost. In rev-vdW-DF2 its surface energy is 42% above that of the lowest face that was tried, (100), at chemical potentials midway between those of the film's equilibria with its two neighbouring solids. In rev-vdW-DF2's tests of this slab with Cl, CO and an adatom, a finer k-mesh than the energies' moved an energy of adsorption by up to 0.007 eV (0.4%), a wider cell (where the site was the same) by 0.01 eV (0.6%), and more held layers by 0.05 eV (2.7%), where the percentages are of those energies' mean size. The clean slab has no moment in rev-vdW-DF2, but r²SCAN+rVV10 has a magnetic state that is 1 meV an atom lower, which isn't used.", "method": "Plane-wave PAW DFT. rev-vdW-DF2 made the structures and vibrations, from starts that learned potentials proposed, and r²SCAN+rVV10, optB88-vdW and RPBE are single points on those structures. optB88-vdW is close kin to rev-vdW-DF2, so their agreement shows little, and RPBE has no dispersion, so it binds large fragments too weakly. A star marks what is adsorbed. Each fragment is alone in its cell on a clean face, where a film that grows is crowded and rough. Energies are electronic, with no zero-point energy unless they say so. The slab is Al56Ru56, with its lowest 56 atoms held, in a cell of 1.77 nm² by 27.5 Å, with a dipole correction. Its k-mesh is 2×2 shifted for structures and 3×3 shifted for energies, which are extrapolated from a Gaussian smearing of 0.2 eV. Each energy had a search for lower electronic states. rev-vdW-DF2's also tested for a magnet, and the other methods have spin only where it found one. Free molecules and solids were relaxed in rev-vdW-DF2 too, in cells and meshes of their own, and each method has one cutoff for them and the slab. Atoms count as bonded within 1.22 times the sum of their covalent radii plus 0.1 Å, and hollows of different stacking aren't told apart. Wavenumbers are with the slab held still, so by the reduced mass the stretch of a bond to one of its atoms is too low, by up to about half where that atom is much the lighter.", "search": "The learned potential PET-MAD relaxed 112 starts, which were made by bringing the free molecule down onto the face, so a form that lies behind a barrier isn't among them. It then tried 96 changes to the lowest. Another learned potential relaxed 144 more starts. DFT relaxed 5 of the proposed structures. Its state came from none of those searches' starts, but from a second search or a saddle's descent.", "known_errors": ["Against 9 binding energies of H, O and small molecules on Ru, Rh and Ir, derived from measurements, the mean absolute error was 0.33 eV (29% of the mean size) in rev-vdW-DF2, 0.49 (43%) in r²SCAN+rVV10, 0.33 (29%) in optB88-vdW and 0.29 (25%) in RPBE. In rev-vdW-DF2, all of them were too strong. RPBE's error is mostly that of NH₃ and two alkanes, which it binds too weakly or not at all. In rev-vdW-DF2, 7 differences between them of over 0.2 eV (0.61 on average) were 25% off, and 100% had the right sign. So rev-vdW-DF2 missed our pass mark (0.2 eV and 25%, with differences under 50% off and 85% right in sign). Trends between faces are barely tested. No measured case had a halogen, a precursor or a large ligand, or was on Mo or a compound.", "In all 26 whole reactions that were checked against tabulated enthalpies (of metal halides, carbonyls and RuO₄), all four methods put the way from the gaseous precursor to the film too far uphill, by a mean 1.6 to 1.9 eV a molecule (47% to 57% of the mean size). Their spread doesn't show this error, and how it's shared among the steps is unknown.", "A random 75 early fragments were searched again, about three times as hard and from another seed. In rev-vdW-DF2 that found a state over 0.1 eV lower (3% of a mean formation energy) in 6 of them, by at most 0.8 eV. The larger ones among them had had about 50 to 65 starts on PET-MAD, where later ones have 112."], "adsorption_energy_eV": {"reaction": "Ru(acac)3(g) → Ru(acac)3*", "unpaired_electrons_in_the_gas": 1, "rev-vdW-DF2": -3.98, "r²SCAN+rVV10": -4.4, "optB88-vdW": -4.01, "RPBE": 0.01, "range": "4.41 eV, 142% of their mean size (0.42 eV without RPBE)", "signs": "too near zero to tell"}, "formation_energy_eV": {"reaction": "Ru(solid) + 15 CH4(g) + 6 H2O(g) → Ru(acac)3* + 25.5 H2(g)", "rev-vdW-DF2": 13.08, "r²SCAN+rVV10": 14.52, "optB88-vdW": 12.4, "RPBE": 19.98, "range": "7.58 eV, 51% of their mean size (2.12 eV without RPBE)", "signs": "agree"}, "desorption": {"about": "Whole, by detailed balance with an ideal gas, assuming that every collision sticks with no barrier, on 15 sites a nm². It may react sooner. The adsorbate's atoms vibrate harmonically on a rigid slab, with imaginary modes and those under 50 cm⁻¹ raised to that, which understates the entropy of what is loosely bound.", "°C": [200, 300, 400], "rev-vdW-DF2_zero_point_change_on_adsorbing_eV": -0.08, "free_energy_of_adsorption_at_10_Pa_eV": {"rev-vdW-DF2": [-2.23, -1.85, -1.47], "r²SCAN+rVV10": [-2.65, -2.27, -1.89], "optB88-vdW": [-2.26, -1.88, -1.5]}, "log10_rate_constant_per_s": {"rev-vdW-DF2": [-20.2, -12.7, -7.5], "r²SCAN+rVV10": [-24.6, -16.4, -10.6], "optB88-vdW": [-20.4, -12.9, -7.7], "range": [4.4, 3.7, 3.1]}, "unbound_at_this_structure_or_too_weakly_bound_for_a_rate_in": ["RPBE"]}, "in_rev-vdW-DF2": {"bonded": "Ru to 1 Al and 2 Ru; C to 1 Ru (×4); O to 1 Al (×3); O to 1 Ru", "bonds_to_the_slab_Å": {"Ru1–Ru(s)": [2.64, 2.69], "Ru1–Al(s)": [2.66], "C6–Ru(s)": [2.17], "O7–Al(s)": [1.93], "C8–Ru(s)": [2.35], "O21–Al(s)": [1.91], "C22–Ru(s)": [2.28], "C24–Ru(s)": [2.2], "O29–Ru(s)": [2.05], "O43–Al(s)": [2.15]}, "own_bonds_Å": {"C2–C6": 1.51, "Ru1–O7": 2.1, "C6–O7": 1.42, "C6–C8": 1.45, "C8–C10": 1.43, "C10–C11": 1.5, "Ru1–O15": 2.04, "C10–O15": 1.29, "C16–C20": 1.5, "C20–O21": 1.31, "C20–C22": 1.41, "C22–C24": 1.47, "C24–C25": 1.52, "Ru1–O29": 2.08, "C24–O29": 1.4, "C30–C34": 1.51, "Ru1–O35": 2.08, "C34–O35": 1.28, "C34–C36": 1.41, "C36–C38": 1.4, "C38–C39": 1.5, "Ru1–O43": 2.08, "C38–O43": 1.3}, "bader_charge_e": -2.1, "bader_charges_e": {"Ru1": 0.98, "C2": 0.03, "C6": 0.35, "O7": -1.19, "C8": -0.14, "C10": 0.7, "C11": 0.01, "O15": -1.08, "C16": 0.0, "C20": 0.67, "O21": -1.29, "C22": -0.12, "C24": 0.36, "C25": 0.01, "O29": -1.0, "C30": 0.02, "C34": 0.77, "O35": -1.08, "C36": -0.04, "C38": 0.68, "C39": 0.01, "O43": -1.2}, "work_function_eV": {"clean": 4.91, "with_it": 3.62}, "d_band_centre_of_the_bonded_atoms_when_clean_eV": -0.83, "largest_move_of_a_slab_atom_Å": 0.3, "wavenumbers_cm-1": "26 49 57 70 73 76 81 96 105 111 119 124 140 142 161 164 180 183 198 198 204 232 233 243 251 254 259 261 271 280 284 285 301 312 338 360 396 403 412 425 433 462 495 506 529 536 561 565 577 596 633 640 661 667 778 783 805 810 847 885 893 914 935 959 972 987 990 994 998 1001 1008 1010 1011 1012 1013 1065 1068 1191 1192 1193 1203 1220 1245 1323 1336 1337 1342 1346 1350 1353 1363 1373 1399 1400 1402 1404 1407 1411 1412 1413 1421 1427 1428 1429 1432 1454 1489 1526 2833 2873 2883 2891 2918 2932 2942 2950 2960 2965 2985 3008 3011 3027 3029 3035 3038 3048 3051 3060 3105", "poses_and_their_eV_above_it_on_the_structures_mesh": [["Ru to 1 Al and 2 Ru; C to 1 Ru (×4); O to 1 Al (×3); O to 1 Ru", 0.0], ["C to 1 Ru (×5); C to 2 Ru; H to 1 Ru; O to 1 Al and 1 Ru; O to 1 Al; O to 1 Ru", 1.0], ["C to 1 Ru (×5); O to 1 Ru; O to 1 Al; O to 1 Al and 1 Ru", 1.09], ["Ru to 2 Al; C to 1 Ru (×6); O to 1 Ru (×2); O to 1 Al (×2)", 1.13], ["Ru to 2 Al and 1 Ru; O to 1 Ru (×2); C to 1 Ru (×5); O to 1 Al (×2)", 1.15]], "structure_Å": "Ru1 0.00 0.00 2.09; C2 2.51 -3.30 2.96; H3 3.47 -3.01 2.50; H4 2.43 -2.80 3.94; H5 2.52 -4.39 3.11; C6 1.35 -2.87 2.09; O7 1.46 -1.49 1.80; C8 0.04 -3.42 2.41; H9 0.06 -4.42 2.85; C10 -1.15 -2.70 2.74; C11 -2.32 -3.43 3.33; H12 -2.49 -3.08 4.36; H13 -2.18 -4.52 3.32; H14 -3.23 -3.18 2.75; O15 -1.37 -1.44 2.55; C16 2.53 5.62 3.31; H17 1.79 5.74 4.12; H18 2.49 6.54 2.70; H19 3.53 5.51 3.74; C20 2.14 4.44 2.47; O21 0.98 4.55 1.86; C22 2.97 3.31 2.40; H23 3.91 3.41 2.94; C24 2.59 1.93 2.07; C25 3.33 0.88 2.88; H26 4.41 1.11 2.92; H27 2.92 0.87 3.90; H28 3.21 -0.13 2.47; O29 1.22 1.68 1.95; C30 0.37 0.57 6.38; H31 0.10 1.41 7.02; H32 -0.11 -0.34 6.75; H33 1.46 0.40 6.43; C34 -0.04 0.79 4.94; O35 0.42 -0.08 4.12; C36 -0.84 1.91 4.63; H37 -1.07 2.57 5.46; C38 -1.42 2.27 3.41; C39 -2.20 3.54 3.30; H40 -1.70 4.21 2.57; H41 -3.21 3.34 2.89; H42 -2.29 4.06 4.26; O43 -1.34 1.57 2.31; Al(s) 0.88 -1.34 -0.04; Ru(s) 0.86 1.31 -0.03; Ru(s) -1.60 -0.55 0.00; Ru(s) 0.83 -3.94 0.26; Al(s) 0.80 3.89 0.08; Ru(s) 3.33 2.83 0.20; Al(s) -1.64 2.04 0.24"}, "run_times": ["a search for a fragment's poses with the learned potential PET-MAD (155 atoms): 2,307 s on 16 vCPUs (Intel Xeon).", "relaxations with a learned potential, and not DFT (155 atoms): 28 s on one shared H100.", "rev-vdW-DF2 relaxation of a slab, 6 runs (112 to 155 atoms): 59 to 2,046 s each on 16 vCPUs (AMD EPYC, Intel Xeon).", "rev-vdW-DF2 single point on a slab, with a search for lower electronic states, 3 runs (112 to 155 atoms): 66 to 1,405 s each on 16 vCPUs (AMD EPYC, Intel Xeon).", "r²SCAN+rVV10 single point on a slab, with a search for lower electronic states, 2 runs (112 to 155 atoms): 235 to 475 s each on 16 vCPUs (AMD EPYC).", "optB88-vdW single point on a slab, with a search for lower electronic states, 2 runs (112 to 155 atoms): 78 to 145 s each on 16 vCPUs (AMD EPYC, Intel Xeon).", "RPBE single point on a slab, with a search for lower electronic states, 2 runs (112 to 155 atoms): 84 to 88 s each on 16 vCPUs (AMD EPYC, Intel Xeon).", "rev-vdW-DF2 force constants of an adsorbate by finite differences in the DFT code, 8 runs (155 atoms): 865 to 2,578 s each on 16 vCPUs (AMD EPYC, Intel Xeon)."]}